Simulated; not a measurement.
{"series": "Fe on Si's site in 3C-SiC, at each charge, as a scatterer of heat", "what_changes": "the charge", "about": "These values are gathered from the members' own records, and the series may have further members that aren't given here. A pair of members is compared in the methods that have both. The methods disagree on it if two put it in opposite orders, each by more than any stated margin, and it's otherwise too close to tell if one is within that margin. Signs are counted likewise. A percentage is null where the mean size is within the margin. Agreement between methods doesn't show that they're right.", "quantities": [{"quantity": "the thermal resistivity that 1e20 defects per cm³ add at 300 K, in m K/kW", "methods_and_checks": ["Each value is from VASP's force constants in that method, our T-matrix for one defect, and phono3py's Boltzmann equation, with our own sum over the three lowest branches. HSE06 and PBEsol take part of their force constants from r²SCAN, so the three aren't independent. Scattering by free carriers is left out, and for dopants that give them the measured added resistivity is typically four times r²SCAN's. For other impurities r²SCAN's is typically off by a factor of 1.6, either way. Both missed our pass mark of 1.5. Defects nearly always lower the conductivity, so the tally of signs says little here."], "members": [{"member": "a charge of +2", "r²SCAN": 2.06, "HSE06": 2.33, "PBEsol": 2.24}, {"member": "a charge of +1", "r²SCAN": 1.96, "HSE06": 2.07}, {"member": "a charge of 0", "r²SCAN": 1.67, "HSE06": 1.6, "PBEsol": 1.88}, {"member": "a charge of −1", "r²SCAN": 2.08, "HSE06": 2.06, "PBEsol": 2.31}], "agreement": {"all methods": {"on_each_member's_sign": {"agree": 4, "disagree": 0}, "on_each_pair's_order": {"agree": 4, "disagree": 2}}, "HSE06 against r²SCAN": {"on_each_member's_sign": {"agree": 4, "disagree": 0}, "on_each_pair's_order": {"agree": 4, "disagree": 2}, "mean_difference": 0.0725, "mean_absolute_difference_as_percent_of_the_mean_size": 6.0, "mean_absolute_difference_in_changes_between_members_as_percent_of_their_mean_size": 86.5}, "PBEsol against r²SCAN": {"on_each_member's_sign": {"agree": 3, "disagree": 0}, "on_each_pair's_order": {"agree": 3, "disagree": 0}, "mean_difference": 0.207, "mean_absolute_difference_as_percent_of_the_mean_size": 10.7, "mean_absolute_difference_in_changes_between_members_as_percent_of_their_mean_size": 12.2}}}, {"quantity": "the fall in the conductivity, as a mean over directions, at 300 K with 1e20 defects per cm³, in per cent", "methods_and_checks": ["Each value is from VASP's force constants in that method, our T-matrix for one defect, and phono3py's Boltzmann equation, with our own sum over the three lowest branches. HSE06 and PBEsol take part of their force constants from r²SCAN, so the three aren't independent. Scattering by free carriers is left out, and for dopants that give them the measured added resistivity is typically four times r²SCAN's. For other impurities r²SCAN's is typically off by a factor of 1.6, either way. Both missed our pass mark of 1.5. Defects nearly always lower the conductivity, so the tally of signs says little here."], "members": [{"member": "a charge of +2", "r²SCAN": 49.5, "HSE06": 54.6, "PBEsol": 50.9}, {"member": "a charge of +1", "r²SCAN": 48.3, "HSE06": 51.7}, {"member": "a charge of 0", "r²SCAN": 44.4, "HSE06": 45.3, "PBEsol": 46.5}, {"member": "a charge of −1", "r²SCAN": 49.8, "HSE06": 51.6, "PBEsol": 51.6}], "agreement": {"margin": 1.0, "all methods": {"on_each_member's_sign": {"agree": 4, "disagree": 0}, "on_each_pair's_order": {"agree": 4, "disagree": 0, "too_close_to_tell": 2}}, "HSE06 against r²SCAN": {"on_each_member's_sign": {"agree": 4, "disagree": 0}, "on_each_pair's_order": {"agree": 4, "disagree": 0, "too_close_to_tell": 2}, "mean_difference": 2.8, "mean_absolute_difference_as_percent_of_the_mean_size": 5.8, "mean_absolute_difference_in_changes_between_members_as_percent_of_their_mean_size": 81.6}, "PBEsol against r²SCAN": {"on_each_member's_sign": {"agree": 3, "disagree": 0}, "on_each_pair's_order": {"agree": 2, "disagree": 0, "too_close_to_tell": 1}, "mean_difference": 1.77, "mean_absolute_difference_as_percent_of_the_mean_size": 3.7, "mean_absolute_difference_in_changes_between_members_as_percent_of_their_mean_size": 13.0}}}, {"quantity": "the guest's mean stiffness against being moved alone, as a change in per cent from that of the atom that it replaces", "methods_and_checks": ["Each value is from VASP's force constants in that method, our T-matrix for one defect, and phono3py's Boltzmann equation, with our own sum over the three lowest branches. HSE06 and PBEsol take part of their force constants from r²SCAN, so the three aren't independent. Scattering by free carriers is left out, and for dopants that give them the measured added resistivity is typically four times r²SCAN's. For other impurities r²SCAN's is typically off by a factor of 1.6, either way. Both missed our pass mark of 1.5."], "members": [{"member": "a charge of +2", "r²SCAN": -17.0, "HSE06": -30.0, "PBEsol": -8.0}, {"member": "a charge of +1", "r²SCAN": -20.0, "HSE06": -27.0}, {"member": "a charge of 0", "r²SCAN": -12.0, "HSE06": -9.0, "PBEsol": -14.0}, {"member": "a charge of −1", "r²SCAN": -34.0, "HSE06": -32.0, "PBEsol": -34.0}], "agreement": {"margin": 2.0, "all methods": {"on_each_member's_sign": {"agree": 4, "disagree": 0}, "on_each_pair's_order": {"agree": 3, "disagree": 2, "too_close_to_tell": 1}}, "HSE06 against r²SCAN": {"on_each_member's_sign": {"agree": 4, "disagree": 0}, "on_each_pair's_order": {"agree": 4, "disagree": 1, "too_close_to_tell": 1}, "mean_difference": -3.75, "mean_absolute_difference_as_percent_of_the_mean_size": 30.1, "mean_absolute_difference_in_changes_between_members_as_percent_of_their_mean_size": 82.6}, "PBEsol against r²SCAN": {"on_each_member's_sign": {"agree": 3, "disagree": 0}, "on_each_pair's_order": {"agree": 2, "disagree": 1}, "mean_difference": 2.33, "mean_absolute_difference_as_percent_of_the_mean_size": 17.5, "mean_absolute_difference_in_changes_between_members_as_percent_of_their_mean_size": 50.0}}}]}